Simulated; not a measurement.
{"formula": "AlSb", "space_group": "F-43m", "property": "a dopant's or impurity's charge states, levels and formation energy", "of": {"defect": "interstitial Pt"}, "series": ["Guests between the atoms in AlSb (F-43m)", "Pt between the atoms in different crystals"], "results": {"r²SCAN+rVV10": {"method": {"name": "r²SCAN+rVV10 supercell at one k-point, searched from several starting structures in PBEsol, corrected for its size, and set against HSE06's band edges, with the energies of the states that are stable or nearly so from a larger supercell of 128 atoms at four k-points", "program": "VASP 6.6.1 for the supercells and the alignment of the band edges, and our DFT code for the host's permittivities, gap in HSE06 and competing phases, with our own scripts for the search, the relaxations and the size correction", "known_error": "As it's run here, against 10 measured levels of interstitials (all in Si or Ge), this method was 0.08 eV off on average, or 7% of the gap (18% at worst), where guessing mid-gap is 27% off. Any that it didn't find in the gap (2) count as at its edge. That passed our mark. As it's run here, against 33 measured levels of 4d and 5d metals on a site (21 in Si or Ge), this method was 0.18 eV off on average, or 14% of the gap (35% at worst), and mostly too high, where guessing mid-gap is 26% off. Any that it didn't find in the gap (5) count as at its edge. That passed our mark. The tests of the method as it's run here weren't blind: the calculation, and our rules for which values count, were refined after results on those cases had been seen, though nothing was fitted to them. Formation energies were checked only for 8 interstitial 3d metals in Si, and were 0.43 eV (16%) from measured ones on average, and mostly too low.", "formation_energies": "They are VASP's, all raised by 0.05 eV, which is our DFT code's difference from it on single points at a charge of 0, each with its own elements. That is because VASP's PAW files here are lighter."}, "values": {"host_band_gap_in_HSE06_eV": 1.76, "stable_charges": [0, -2], "further_charges_may_be_stable": true, "transition_levels": [{"charges": "0/-2", "above_valence_band_eV": 1.47, "below_conduction_band_eV": 0.29}], "formation_energy_with_fermi_level_at_valence_band_top_eV": {"+3": 3.27, "+2": 2.74, "+1": 2.56, "0": 2.51, "-1": 4.04, "-2": 5.44}, "formation_energy_with_fermi_level_in_mid_gap_eV": 2.51, "growth_for_these_energies": {"favours_the_defect": "most", "chemical_potentials_from_elements_at_0_K_eV": {"Pt": -1.91}, "in_equilibrium_with": ["elemental Sb", "solid Pt₂Al₃ from the Materials Project"]}, "capture_of_a_carrier": {"check_of_the_relaxation_energy": {"method": "r²SCAN+rVV10 in VASP, on its own structures, corrected for each cell's size", "in_the_first_supercell_at_one_k_point_eV": 0.16, "in_128_atoms_with_four_k_points_eV": 0.16}, "charge_before": -2, "captures": "hole", "zero_phonon_line_eV": 1.4, "relaxation_energy_eV": 0.16, "mean_phonon_energy_meV": 32, "huang_rhys_factor": null, "classical_barrier_to_nonradiative_capture_eV": 2.39, "emission_peak_if_radiative_eV": 1.24, "emission_width_at_300_K_eV": 0.23}}, "bader_charges": {"method": "Bader's partition of r²SCAN+rVV10's density in our DFT code, on VASP's structures and spins, in units of e. They are usually much smaller than formal charges.", "by_the_cell's_charge": {"0": {"guest": -1.51, "nearest_neighbours": [{"element": "Al", "count": 3, "mean_charge": 1.9, "in_the_perfect_crystal": 1.84}, {"element": "Sb", "count": 3, "mean_charge": -1.44, "in_the_perfect_crystal": -1.84}]}, "−2": {"guest": -2.27, "nearest_neighbours": [{"element": "Al", "count": 4, "mean_charge": 1.91, "in_the_perfect_crystal": 1.84}, {"element": "Sb", "count": 3, "mean_charge": -1.58, "in_the_perfect_crystal": -1.84}]}}}, "second_code": {"method": "Our DFT code repeated the stable states in r²SCAN+rVV10 as single points on VASP's structures and spins, with its own PAW files and its own energies of the elements. It then searched each for a lower electronic state, with the spin free and the atoms held. The structures, the band edges, any change in a larger supercell and any hydrogen-like estimate are taken from the first calculation, so those aren't checked.", "levels_above_valence_band": {"(0/−2)": {"VASP_eV": 1.47, "dft_eV": 1.48, "difference_as_percent_of_the_gap": 0.8}}, "formation_energy_from_the_elements_in_mid_gap": {"VASP_eV": 0.55, "dft_eV": 0.6, "difference_as_percent": 9.3}, "search_by_charge": {"0": "It found no state more than 0.05 eV lower.", "−2": "It found no state more than 0.05 eV lower."}}, "g0w0": {"method": "Our DFT code ran G₀W₀ from r²SCAN, without spin–orbit coupling, on the host's own cell, with a k-mesh of 4×4×4, and on the defect's closed shells, with the supercell's 54 sites and one k-point. A closed shell's quasiparticle gives the level with the atoms held, and our own code corrects that for the cell's size, taking its charge as a point. VASP's energy of the relaxation that follows is added where an electron leaves, and subtracted where one arrives. A level that takes several electrons at once is the mean of its steps. These levels weren't converged in the cell's size or checked against measurements, and a d or f level can depend strongly on the functional from which G₀W₀ starts.", "host's_gap_eV": 1.95, "levels": {"(0/−2)": {"r²SCAN+rVV10's_level_as_percent_of_HSE06's_gap": 83, "G₀W₀'s_level_above_its_valence_band_eV": 1.58, "as_percent_of_its_gap": 81, "steps": [{"from_charge": 0, "to_charge": -1, "G₀W₀'s_level_with_the_atoms_held_eV": 2.05, "r²SCAN+rVV10's_relaxation_energy_eV": 0.28, "change_in_a_larger_supercell_eV": -0.09}, {"from_charge": -2, "to_charge": -1, "G₀W₀'s_level_with_the_atoms_held_eV": 1.4, "r²SCAN+rVV10's_relaxation_energy_eV": 0.16, "change_in_a_larger_supercell_eV": -0.08}]}}}}, "HSE06": {"method": {"name": "HSE06 supercell at one k-point, with the atoms relaxed from where r²SCAN+rVV10 left them after a search in PBEsol, and corrected for its size, with r²SCAN+rVV10's changes of energy in a larger supercell of 128 atoms at four k-points", "program": "Our DFT code, after the semilocal runs in VASP 6.6.1, with our own scripts for the search, the relaxations and the size correction", "known_error": "As it's run here, against 9 measured levels of interstitials (all in Si or Ge), this method was 0.13 eV off on average, or 12% of the gap (28% at worst), where guessing mid-gap is 26% off. Any that it didn't find in the gap (2) count as at its edge. That missed our pass mark, since it lacked over a fifth of the levels. It gave no value for 1 more. As it's run here, against 33 measured levels of 4d and 5d metals on a site (21 in Si or Ge), this method was 0.12 eV off on average, or 10% of the gap (32% at worst), and mostly too high, where guessing mid-gap is 26% off. Any that it didn't find in the gap (6) count as at its edge. That passed our mark. The tests of the method as it's run here weren't blind: the calculation, and our rules for which values count, were refined after results on those cases had been seen, though nothing was fitted to them."}, "values": {"host_band_gap_eV": 1.76, "stable_charges": [0, -2], "further_charges_may_be_stable": true, "transition_levels": [{"charges": "0/-2", "above_valence_band_eV": 1.48, "below_conduction_band_eV": 0.27}]}}, "DD-RSH-CAM": {"method": {"name": "DD-RSH-CAM supercell at one k-point, with the atoms relaxed from where r²SCAN+rVV10 left them after a search in PBEsol, and corrected for its size, with r²SCAN+rVV10's changes of energy in a larger supercell of 128 atoms at four k-points", "program": "Our DFT code, after the semilocal runs in VASP 6.6.1, with our own scripts for the search, the relaxations and the size correction", "known_error": "As it's run here, against 9 measured levels of interstitials (all in Si or Ge), this method was 0.23 eV off on average, or 20% of the gap (54% at worst), and mostly too high, where guessing mid-gap is 26% off. Any that it didn't find in the gap (2) count as at its edge. That missed our pass mark, since it lacked over a fifth of the levels. It gave no value for 1 more. As it's run here, against 31 measured levels of 4d and 5d metals on a site (21 in Si or Ge), this method was 0.17 eV off on average, or 13% of the gap (32% at worst), and mostly too high, where guessing mid-gap is 25% off. Any that it didn't find in the gap (6) count as at its edge. That passed our mark. It gave no value for 2 more. The tests of the method as it's run here weren't blind: the calculation, and our rules for which values count, were refined after results on those cases had been seen, though nothing was fitted to them."}, "values": {"host_band_gap_eV": 1.79, "stable_charges": [0, -2], "further_charges_may_be_stable": true, "transition_levels": [{"charges": "0/-2", "above_valence_band_eV": 1.55, "below_conduction_band_eV": 0.24}]}}}, "agreement": "The functionals r²SCAN+rVV10, HSE06 and DD-RSH-CAM agree that this defect can turn negative (an acceptor level), and that it is stable at a charge of 0 and −2. A level counts here however deep it is, and needn't dope the crystal. Further charges may be stable in each. The one level that can be compared is (0/−2): r²SCAN+rVV10, HSE06 and DD-RSH-CAM put it 84%, 84% and 87% of the way up their gaps, and differ by 3% of the gap. These results aren't independent: the hybrids start from r²SCAN+rVV10's structures and spins, or from each other's, and try no other charge, and r²SCAN+rVV10 takes HSE06's band edges.", "formation_energy_from_the_elements_in_mid_gap": {"about": "The guest comes from its element at 0 K, and any atom that it replaces returns to its own, so no compound limits their chemical potentials. The Fermi level is in the middle of HSE06's gap, and each method has its own lowest charge there. The elements have r²SCAN's structures and magnetic orders in each method, but for weak moments and moves worth under 0.05 eV, and any change that r²SCAN found in a larger supercell is added in each. Unless it's noted otherwise, the r²SCAN and rev-vdW-DF2 values are VASP's, shifted by our DFT code's difference from it on single points in r²SCAN. The HSE06 value comes from the same code and supercells as its levels, with no dispersion forces. The rev-vdW-DF2 value comes from single points in VASP on r²SCAN's structures and spins, at each charge within 0.5 eV of the lowest in r²SCAN. HSE06's and rev-vdW-DF2's formation energies haven't been checked against measurements. HSE06's value rests on elemental Pt, and a hybrid is poorly suited to a metal with partly filled d bands.", "r²SCAN+rVV10": {"program": "VASP, shifted towards our DFT code", "charge": 0, "energy_eV": 0.6}, "HSE06": {"program": "our DFT code", "charge": 0, "energy_eV": 0.27, "by_charge_with_fermi_level_at_valence_band_top_eV": {"0": 0.27, "−2": 3.24}}, "rev-vdW-DF2": {"program": "VASP, shifted towards our DFT code", "charge": 0, "energy_eV": 0.68}, "agreement": {"on_the_sign": "they agree", "spread_eV": 0.41, "spread_as_percent_of_the_mean_size": 79}}, "explaining_quantities": {"about": "These are for the first supercell, and the charges that came out stable, except those whose energy is only an estimate. Each functional relaxes from the last one's structure, and stops once it's predicted to gain under 8 meV more (16 in r²SCAN, after its first step), so distances may be a few hundredths of an Å off its own minimum, or still the last one's. One k-point can split bonds that should be equal, by as much as 6% for a soft centre in a narrow gap, and so a splitting of that size doesn't show a real distortion. A guest's move off its site may be false too. Orbitals are Kohn–Sham ones at the supercell's one k-point, which misses the band edges, and count from that functional's own valence-band top with no correction for the cell's charge, so they aren't transition levels. The nearest atoms needn't all be bonded.", "host_band_edges_on_r²SCAN+rVV10's_structure_with_the_mean_potentials_aligned": {"r²SCAN+rVV10": {"valence_band_top_eV": 0.0, "conduction_band_bottom_eV": 1.42}, "HSE06": {"valence_band_top_eV": -0.26, "conduction_band_bottom_eV": 1.49}}, "host_static_permittivity_in_r²SCAN_principal_values": [11.5, 11.5, 11.5], "r²SCAN+rVV10": {"moments_and_shares": "within VASP's atomic spheres", "by_charge": {"0": {"no_atom_moved_in_this_functional": true, "nearest_atoms_Å": {"Al": [2.51, 2.54, 2.54], "Sb": [2.71, 2.72, 2.72]}, "largest_move_of_a_host_atom_Å": 0.18, "the_cell's_moment_μB": 0, "highest_filled_orbital": {"eV": 0.01, "percent_on_the_guest": 13}, "lowest_empty_orbital": {"eV": 1.5, "percent_on_the_guest": 29}}, "-2": {"nearest_atoms_Å": {"Al": [2.42, 2.46, 2.47, 2.47], "Sb": [2.77, 2.79, 2.89]}, "largest_move_of_a_host_atom_Å": 1.14, "the_cell's_moment_μB": 0, "highest_filled_orbital": {"eV": 0.73, "percent_on_the_guest": 36}, "lowest_empty_orbital": {"eV": 1.82, "percent_on_the_guest": 3}}}}, "HSE06": {"moments_and_shares": "Hirshfeld's and Voronoi's, in our DFT code", "by_charge": {"+1": {"is_settled": false, "nearest_atoms_Å": {"Al": [2.55, 2.55, 2.57], "Sb": [2.69, 2.7, 2.72]}, "largest_move_of_a_host_atom_Å": 0.18, "the_cell's_moment_μB": 1, "moment_on_the_guest_μB": 0.11, "highest_filled_orbital": {"eV": -0.09, "percent_on_the_guest": 4}, "lowest_empty_orbital": {"eV": 0.28, "percent_on_the_guest": 10}}, "0": {"no_atom_moved_in_this_functional": true, "nearest_atoms_Å": {"Al": [2.51, 2.54, 2.54], "Sb": [2.71, 2.72, 2.72]}, "largest_move_of_a_host_atom_Å": 0.18, "the_cell's_moment_μB": 0, "highest_filled_orbital": {"eV": -0.03, "percent_on_the_guest": 6}, "lowest_empty_orbital": {"eV": 1.88, "percent_on_the_guest": 12}}, "-2": {"nearest_atoms_Å": {"Al": [2.43, 2.46, 2.47, 2.47], "Sb": [2.77, 2.78, 2.87]}, "largest_move_of_a_host_atom_Å": 1.15, "the_cell's_moment_μB": 0, "highest_filled_orbital": {"eV": 0.82, "percent_on_the_guest": 16}, "lowest_empty_orbital": {"eV": 2.15, "percent_on_the_guest": 1}}}}, "DD-RSH-CAM": {"moments_and_shares": "Hirshfeld's and Voronoi's, in our DFT code", "by_charge": {"+1": {"is_settled": false, "nearest_atoms_Å": {"Al": [2.54, 2.55, 2.56], "Sb": [2.69, 2.7, 2.72]}, "largest_move_of_a_host_atom_Å": 0.17, "the_cell's_moment_μB": 1, "moment_on_the_guest_μB": 0.09, "highest_filled_orbital": {"eV": -0.09, "percent_on_the_guest": 3}, "lowest_empty_orbital": {"eV": 0.39, "percent_on_the_guest": 8}}, "0": {"nearest_atoms_Å": {"Al": [2.52, 2.54, 2.55], "Sb": [2.7, 2.72, 2.72]}, "largest_move_of_a_host_atom_Å": 0.17, "the_cell's_moment_μB": 0, "highest_filled_orbital": {"eV": -0.05, "percent_on_the_guest": 4}, "lowest_empty_orbital": {"eV": 1.95, "percent_on_the_guest": 11}}, "-2": {"nearest_atoms_Å": {"Al": [2.43, 2.46, 2.47, 2.47], "Sb": [2.76, 2.78, 2.87]}, "largest_move_of_a_host_atom_Å": 1.15, "the_cell's_moment_μB": 0, "highest_filled_orbital": {"eV": 0.82, "percent_on_the_guest": 16}, "lowest_empty_orbital": {"eV": 2.19, "percent_on_the_guest": 1}}}}}, "structure": {"host": {"relaxed_in": "r²SCAN+rVV10", "relaxed_by": "our DFT code", "cell": {"a": 6.158}, "sites": [["Al", "4a", 0, 0, 0], ["Sb", "4c", 0.25, 0.25, 0.25]], "starting_structure": "a measured one from the Crystallography Open Database"}, "defect_in_r²SCAN+rVV10": {"supercell_vectors_Å": [[9.237, 0.0, -9.237], [0.0, 9.237, -9.237], [9.237, 9.237, 0.0]], "the_16_nearest_atoms_from_the_guest_by_charge_Å": {"0": [["Al", -0.77, -2.27, 0.77], ["Al", 2.29, 0.78, 0.77], ["Al", -0.78, 0.77, -2.29], ["Sb", 0.79, 2.46, -0.8], ["Sb", 0.83, -0.77, 2.47], ["Sb", -2.48, -0.77, -0.82], ["Sb", -2.26, 2.26, 2.26], ["Al", 2.28, -2.27, -2.28], ["Sb", 0.75, -3.83, -0.76], ["Sb", 0.75, -0.75, -3.85], ["Sb", 3.85, -0.75, -0.76], ["Al", -0.78, 3.9, 0.77], ["Al", -0.77, 0.79, 3.9], ["Al", -3.9, 0.79, 0.77], ["Sb", -2.31, -3.8, 2.31], ["Sb", 3.83, 2.33, 2.31]], "-2": [["Al", 1.43, -1.33, -1.43], ["Al", -1.0, -2.0, 1.02], ["Al", 2.07, 1.01, 0.91], ["Al", -0.91, 1.03, -2.06], ["Sb", -2.69, -0.42, -0.51], ["Sb", 0.53, -0.42, 2.7], ["Sb", 0.57, 2.78, -0.56], ["Sb", 0.49, -3.62, -0.47], ["Sb", 0.55, -0.4, -3.75], ["Sb", 3.76, -0.43, -0.56], ["Al", -4.14, 1.12, 1.01], ["Al", -1.0, 1.12, 4.14], ["Sb", -2.5, 2.63, 2.51], ["Al", -0.97, 4.22, 0.99], ["Al", -4.07, -2.0, -2.1], ["Al", 2.12, -2.0, 4.07]]}}}, "notes": {"on all the methods": ["Charges from +4 to −2 were calculated, in a supercell of 54 atoms whose images lie 13.1 Å apart. There, at one mean-value k-point, away from Γ, VASP relaxed 175 defect structures with PBEsol, and then, with r²SCAN+rVV10, the best at each charge that the defect held. A relaxation stops, often at its first step in the second functional, once it is predicted to gain under 4 meV more in the first or 8 meV in the second (16 after its first step), and that gain is counted. One that runs out of steps may have up to 50 meV left. The size correction (after Kumagai and Oba) uses a static permittivity of 11.5. Of the structures in PBEsol, 132 began from random places, at charges of +3, +2, +1, 0, −1 and −2, and one of these came to no usable end. An earlier best structure at each such charge was also relaxed further in PBEsol, towards a tolerance of 0.2 meV. Where PBEsol left other forms near the best there, the lowest few were relaxed in r²SCAN+rVV10 too. Last, six in PBEsol began from the best structure of a nearby charge. That stage, with its finds carried to nearby charges, lowered the first supercell's own state by 0.07 eV at +2.", "Only its likeliest places and some random ones were calculated, so a lower one may have been missed.", "A guest that takes a host atom's site, and leaves that atom between the others, can count as this defect too, but the search often misses such forms. The values aren't compared with those of the two as separate defects, which may cost less.", "Only the nearest neighbours are listed, so longer bonds may be left out.", "Every value leaves out spin–orbit coupling, which in r²SCAN+rVV10 narrows the host's gap by 0.21 eV (14%). It is strong in the 5d shell of Pt, so any level or spin that involves that shell is less sure.", "The host was relaxed with its symmetry kept. On a coarser k-mesh that both codes took, VASP's gap with the supercell's PAW files differs from our DFT code's in HSE06 by +0.052 eV (+3.0%), and in DD-RSH-CAM by +0.204 eV (+11.4%). The conduction-band bottom is set by our DFT code's gap, so depths below it from VASP's cells would change by as much against VASP's own.", "DD-RSH-CAM's share of exact exchange comes from the electronic permittivity in r²SCAN, and wasn't made self-consistent. Fitted to the screening in the random-phase approximation on r²SCAN's bands, its inverse range is 1.14 Å⁻¹.", "The search can still miss a lower structure. In 91 settled defects of a random sample, twelve further random starting structures at each charge that they held lowered the least energy at some Fermi level by over 0.1 eV in 11, in r²SCAN's first supercell. The median of those falls was 0.4 eV (17% of the gap), and the largest 1.9 eV. Counting unstable charges too, 27 of 424 states fell by over 0.1 eV. This record's search had one more round than was tested there, and how often that still misses a structure wasn't measured.", "At a charge of +2, the search's last stage replaced its earlier state, for a gain of under 0.5 eV. That earlier state could still be the lower in a larger supercell or a hybrid.", "To scale any error here, 0.1 eV is 5.7% of this crystal's gap in HSE06. The tests and other runs of ours that the methods' notes cite mostly used earlier builds of the programs."], "on r²SCAN+rVV10": ["Aligned by the mean electrostatic potential, HSE06's valence-band top lies 0.26 eV below r²SCAN+rVV10's, and its conduction-band bottom 0.07 eV above r²SCAN+rVV10's, whose gap is 1.42 eV with the supercell's settings. Unless it is said below, a deep level stays put while those edges move, so its depth changes by that edge's shift.", "With r²SCAN+rVV10, VASP also relaxed the states that are stable or nearly so in a larger supercell, of 128 atoms whose images lie 17.4 Å apart, and corrected them likewise. That changed their energies by +0.05 eV at +2, +0.08 eV at +1, +0.08 eV at 0, −0.01 eV at −1 and −0.09 eV at −2. In that cell they and the perfect crystal were last relaxed with four k-points in place of one, which by itself changed their energies by up to 0.06 eV, except that a state with a trapped or a widely spread carrier kept one, and takes that change from a state without it. The results include those changes, while the structures and the relaxation that follows a capture are the first cell's. Any other charge takes the change of the nearest one that was repeated. Counting from the valence-band top, the first cell alone gave (0/−2) at 1.55 eV.", "The level (0/−2) takes more than one electron at once, but there the charge −1 lies 0.06 eV higher, so near that a negative U isn't shown. No positive state was found to be stable in the gap (though the crossing (+1/0) lies only 0.05 eV inside the valence band).", "At a charge of 0, it has 3 Al at 2.51 to 2.54 Å and 3 Sb at 2.72 Å. At a charge of −2, it has 4 Al at 2.42 to 2.47 Å and 3 Sb at 2.77 to 2.89 Å, and one Al atom has moved 1.1 Å towards it.", "From its element at 0 K, whatever else that would form, it costs 1.91 eV less.", "At a charge of −2 the defect can capture a hole from the valence-band top, which frees 1.40 eV. The atoms then move, by 3.5 amu^½ Å in mass-weighted distance, and give 0.16 eV to phonons, so the emission peaks at 1.24 eV. By the forces that set off that motion, the phonons' mean energy is 32 meV. That makes the band 0.17 eV wide at half its height in the cold, and 0.23 eV at 300 K. The two states' parabolas cross 2.4 eV up, which is the classical barrier to capture without light. Any error in HSE06's gap passes into these energies. This capture is at the level (−1/−2), 1.40 eV above the valence-band top and 0.35 eV below the conduction-band bottom. That isn't among the levels above, since the state at a charge of −1 misses being stable by 0.06 eV where it comes nearest. In that state, with one unpaired electron and 35% of the atoms' spin on one Pt, it has 4 Al at 2.53 to 2.60 Å and 3 Sb at 2.79 to 2.83 Å, and one Al atom has moved 0.9 Å towards it. Stiff modes rule the phonons' mean energy, and far softer ones the atoms' motion, so that Huang–Rhys factor can't be trusted. This isn't the light of a transition within Pt's own d or f shells, which wasn't calculated. In our tests of an earlier version of this method in GaN, emission peaks were 0.15 to 0.9 eV too low, or 4 to 26% of its gap.", "Where Pt has a partly filled d or f shell, its levels are less sure, since r²SCAN misplaces such a shell. At a charge of +1 the defect misses being stable only because an empty level with a wide orbital is taken to move with the valence-band top. If that level is really the defect's own, the defect may turn positive in the gap after all. That near the conduction-band bottom, and at so high a charge, (0/−2) may not lie in the gap at all, given the error of the correction for the cell's size.", "These numbers aren't settled, and are only for information. With the Fermi level at the valence-band top, the formation energy came out at 4.04 eV at a charge of +4.", "At a charge of +3, +2 and +1, where it isn't stable, the last carriers may be the band's own, which only so small a cell holds near the defect.", "The chemical potentials rest on energies at 0 K in r²SCAN+rVV10, by our DFT code, of the elements, the host and any competing phases, each relaxed within its symmetry and searched for lower magnetic states in small cells. Those phases were picked from lists of known and predicted crystals by earlier calculations and learned potentials' estimates, so one may have been missed. Unmeasured cells that seem to be only the host with a little of the guest weren't counted."], "on HSE06": ["Our DFT code then relaxed the perfect cell and eight of the defect's structures in HSE06, on the same lattice but without dispersion forces. The perfect cell's atoms hardly moved. The valence-band top is the perfect cell's highest level, moved by HSE06's step from its k-point to the true top, and the gap of 1.8 eV is HSE06's by our DFT code.", "A charge of +1 isn't counted, since its last carriers may belong to the host, and stay near the defect only in so small a cell. But it may be a real state of the defect.", "At each structure's end our DFT code searched for a lower electronic state, with the net spin free. The atoms were held in that search, so it can miss a state that is lower only once they have moved. For the states that count it found none more than 0.03 eV lower.", "With r²SCAN+rVV10, VASP also relaxed the states that are stable or nearly so in a larger supercell, of 128 atoms whose images lie 17.4 Å apart, and corrected them likewise. That changed their energies by +0.05 eV at +2, +0.08 eV at +1, +0.08 eV at 0, −0.01 eV at −1 and −0.09 eV at −2. In that cell they and the perfect crystal were last relaxed with four k-points in place of one, which by itself changed their energies by up to 0.06 eV, except that a state with a trapped or a widely spread carrier kept one, and takes that change from a state without it. HSE06 wasn't run in that cell, and its energies at those charges are given the same changes. Any other charge takes the change of the nearest one that was repeated.", "As the Fermi level rises through the gap, the defect's charge seems to go from +1 to 0, then −2. (+1/0) isn't settled, and came out 0.01 eV above the valence-band top and 1.74 eV below the conduction-band bottom. (0/−2) lies 1.48 eV above the valence-band top and 0.27 eV below the conduction-band bottom. It takes more than one electron at once (negative U), and there the charge −1 lies 0.11 eV higher.", "Counting from the valence-band top, the study from r²SCAN+rVV10's energies, in the same gap, has (0/−2) at 1.47 eV.", "At a charge of +1, with one unpaired electron and 44% of the atoms' spin on three Sb and one Pt, it has 3 Al at 2.55 Å and 3 Sb at 2.69 to 2.72 Å. At a charge of 0, it has 3 Al at 2.51 to 2.54 Å and 3 Sb at 2.72 Å. At a charge of −2, it has 4 Al at 2.43 to 2.47 Å and 3 Sb at 2.77 to 2.87 Å, and one Al atom has moved 1.2 Å towards it.", "The defect's own relaxation in HSE06 gained 0.02 eV at +4, 0.02 eV at +3, 0.02 eV at +2, 0.01 eV at +1, 0.00 eV at 0, 0.01 eV at −1 and 0.01 eV at −2.", "The following capture's numbers are only for information, and aren't settled, since one of its two states isn't counted as stable. At a charge of −2 the defect can capture a hole from the valence-band top, which frees 1.38 eV. The atoms then move, by 3.4 amu^½ Å in mass-weighted distance, and give 0.18 eV to phonons, so the emission peaks at 1.20 eV. By the forces that set off that motion, the phonons' mean energy is 30 meV, and so the Huang–Rhys factor is 5.8. That makes the band 0.17 eV wide at half its height in the cold, and 0.24 eV at 300 K. The two states' parabolas cross 2.0 eV up, which is the classical barrier to capture without light. Any error in HSE06's gap passes into these energies. This capture is at the level (−1/−2), 1.38 eV above the valence-band top and 0.38 eV below the conduction-band bottom. That isn't among the levels above, since the state at a charge of −1 misses being stable by 0.11 eV where it comes nearest. In that state, with one unpaired electron, it has 4 Al at 2.53 to 2.61 Å and 3 Sb at 2.78 to 2.81 Å, and one Al atom has moved 0.9 Å towards it.", "Where Pt has a partly filled d or f shell, its levels are less sure, since its starting structures and spins come from semilocal functionals, and a hybrid too can misplace such a shell. That near the conduction-band bottom, and at so high a charge, (0/−2) may not lie in the gap at all, given the error of the correction for the cell's size."], "on DD-RSH-CAM": ["Our DFT code then relaxed the perfect cell and eight of the defect's structures in DD-RSH-CAM, on the same lattice but without dispersion forces. The perfect cell's atoms hardly moved. The valence-band top is the perfect cell's highest level, moved by DD-RSH-CAM's step from its k-point to the true top, and the gap of 1.8 eV is DD-RSH-CAM's by our DFT code. DD-RSH-CAM's share of exact exchange falls from 100% at short range to 10% at long range, which is the inverse of the crystal's electronic permittivity, and is half way between at 0.4 Å.", "A carrier is widely spread in the hybrid. In so small a cell such a hole's exchange with itself and the size correction tend to make its level too deep, and it may really be shallow. The levels beside a charge of +1 aren't settled.", "A charge of +1 isn't counted, since its last carriers are probably the band's own, which only so small a cell holds near the defect.", "At each structure's end our DFT code searched for a lower electronic state, with the net spin free. The atoms were held in that search, so it can miss a state that is lower only once they have moved. For the states that count it found none more than 0.03 eV lower.", "With r²SCAN+rVV10, VASP also relaxed the states that are stable or nearly so in a larger supercell, of 128 atoms whose images lie 17.4 Å apart, and corrected them likewise. That changed their energies by +0.05 eV at +2, +0.08 eV at +1, +0.08 eV at 0, −0.01 eV at −1 and −0.09 eV at −2. In that cell they and the perfect crystal were last relaxed with four k-points in place of one, which by itself changed their energies by up to 0.06 eV, except that a state with a trapped or a widely spread carrier kept one, and takes that change from a state without it. DD-RSH-CAM wasn't run in that cell, and its energies at those charges are given the same changes. Any other charge takes the change of the nearest one that was repeated.", "As the Fermi level rises through the gap, the defect's charge seems to go from +1 to 0, then −2. (+1/0) isn't settled, and came out 0.06 eV above the valence-band top and 1.73 eV below the conduction-band bottom. (0/−2) lies 1.55 eV above the valence-band top and 0.24 eV below the conduction-band bottom. It takes more than one electron at once (negative U), and there the charge −1 lies 0.11 eV higher.", "Counting from the valence-band top, the study from r²SCAN+rVV10's energies, in HSE06's gap of 1.8 eV, has (0/−2) at 1.47 eV. That puts (0/−2) 0.29 eV below HSE06's conduction-band bottom.", "At a charge of +1, with one unpaired electron and 39% of the atoms' spin on three Sb and one Pt, it has 3 Al at 2.55 Å and 3 Sb at 2.70 Å. At a charge of 0, it has 3 Al at 2.52 to 2.55 Å and 3 Sb at 2.71 Å. At a charge of −2, it has 4 Al at 2.43 to 2.47 Å and 3 Sb at 2.76 to 2.87 Å, and one Al atom has moved 1.2 Å towards it.", "The defect's own relaxation in DD-RSH-CAM gained 0.01 eV at +4, 0.01 eV at +3, 0.01 eV at +2, 0.01 eV at +1, 0.01 eV at 0, 0.01 eV at −1 and 0.01 eV at −2. At a charge of +1 a carrier has a wide orbital, which in so small a cell gains up to 0.16 eV too much by exchange with itself, so it may be bound that much less.", "The following capture's numbers are only for information, and aren't settled, since one of its two states isn't counted as stable. At a charge of −2 the defect can capture a hole from the valence-band top, which frees 1.45 eV. The atoms then move, by 3.5 amu^½ Å in mass-weighted distance, and give 0.19 eV to phonons, so the emission peaks at 1.26 eV. By the forces that set off that motion, the phonons' mean energy is 29 meV, and so the Huang–Rhys factor is 6.6. That makes the band 0.17 eV wide at half its height in the cold, and 0.24 eV at 300 K. The two states' parabolas cross 2.1 eV up, which is the classical barrier to capture without light. Any error in DD-RSH-CAM's gap passes into these energies. This capture is at the level (−1/−2), 1.45 eV above the valence-band top and 0.35 eV below the conduction-band bottom. That isn't among the levels above, since the state at a charge of −1 misses being stable by 0.11 eV where it comes nearest. In that state, with one unpaired electron, it has 4 Al at 2.53 to 2.61 Å and 3 Sb at 2.78 to 2.82 Å, and one Al atom has moved 0.9 Å towards it.", "Where Pt has a partly filled d or f shell, its levels are less sure, since its starting structures and spins come from semilocal functionals, and a hybrid too can misplace such a shell. That near the conduction-band bottom, and at so high a charge, (0/−2) may not lie in the gap at all, given the error of the correction for the cell's size."]}, "run_times": ["HSE06 single point, with a search for lower states, in our DFT code (54 atoms): 14 s on one H200.", "HSE06 relaxation, with a search for lower states, in our DFT code (54 atoms): 13 s on one H200.", "HSE06 band edges of the host in our DFT code (2 atoms): 6 s on 16 vCPUs (AMD EPYC).", "HSE06 relaxation, with a search for lower states, in our DFT code, 8 runs (55 atoms): 177 to 1,037 s each on 8 vCPUs (AMD EPYC, Intel Xeon).", "DD-RSH-CAM single point, with a search for lower states, in our DFT code (54 atoms): 16 s on one H200.", "DD-RSH-CAM relaxation, with a search for lower states, in our DFT code (54 atoms): 10 s on one H200.", "DD-RSH-CAM band edges of the host in our DFT code (2 atoms): 7 s on 16 vCPUs (AMD EPYC).", "DD-RSH-CAM relaxation, with a search for lower states, in our DFT code, 8 runs (55 atoms): 352 to 1,716 s each on 8 vCPUs (AMD EPYC, Intel Xeon).", "HSE06 single point, with a search for lower states, in our DFT code (55 atoms): 354 s on 8 vCPUs (Intel Xeon).", "DD-RSH-CAM single point, with a search for lower states, in our DFT code (55 atoms): 347 s on 8 vCPUs (AMD EPYC).", "HSE06 single point of a reference in our DFT code (1 atoms): 9 s on 8 vCPUs (AMD EPYC).", "r²SCAN+rVV10 single point, with a search for lower states, in our DFT code, 3 runs (54 to 55 atoms): 58 to 125 s each on 8 vCPUs (AMD EPYC, Intel Xeon).", "r²SCAN+rVV10 single point of a reference in our DFT code (1 atoms): 4 s on 8 vCPUs (AMD EPYC).", "G₀W₀ of the host in our DFT code (2 atoms): 20 s on 16 vCPUs (Intel Xeon).", "G₀W₀ of a doped supercell in our DFT code, 2 runs (55 atoms): 96 to 98 s each on 16 vCPUs (AMD EPYC)."]}